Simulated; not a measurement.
{"formula": "K2Y2TeS6", "space_group": "C2/m", "property": "relaxed structure and formation energy", "method": {"name": "r²SCAN+rVV10", "program": "dft"}, "notes": ["A learned potential took the relaxation's first steps, and DFT finished it. No distortion of lower symmetry was looked for, except any that an order of spins or orbitals brings, so the crystal may be unstable against one.", "The values with spin–orbit coupling rest on a further run, with no atom moved. All the others leave it out.", "The hull is built from a list of measured and predicted phases of these elements, in the same method. Most of those were relaxed by a learned potential and then loosely by DFT, which in a few left the potential's cell as it was.", "In our tests the cohesive energies of 22 transition metals missed by 0.4 eV per atom on average, and a compound carries its elements' errors in proportion.", "A label such as S1 counts that element's sites, in the structure's order.", "Our list of phases has no other structure of this formula, so none was compared.", "The gap in r²SCAN+rVV10 is typically 20 to 30% too narrow, by our tests.", "With spin–orbit coupling a gap in r²SCAN+rVV10 is usually too narrow, so it needn't be nearer the real one than the gap without."], "structure": {"cell": {"a": 6.867, "b": 11.824, "c": 7.754, "beta": 107.17}, "sites": [["K", "4g", 0, 0.168, 0], ["Y", "4h", 0, 0.3337, 0.5], ["Te", "2c", 0, 0, 0.5], ["S", "4i", 0.257, 0, 0.3002], ["S", "8j", 0.2293, 0.1629, 0.6995]], "relaxed_in": "r²SCAN+rVV10", "before_relaxation": {"source": "a calculated one from the Alexandria database", "space_group": "C2/m", "cell": {"a": 6.926, "b": 11.929, "c": 7.894, "beta": 106.88}, "sites": [["K", "4g", 0, 0.1671, 0], ["Y", "4h", 0, 0.3336, 0.5], ["Te", "2c", 0, 0, 0.5], ["S", "4i", 0.2583, 0, 0.3038], ["S", "8j", 0.2273, 0.1632, 0.6958]]}}, "values": {"formation_energy_eV_per_atom": -1.575, "energy_above_hull_meV_per_atom": 29, "cohesive_energy_eV_per_atom": 4.44, "band_gap_eV": 2.62, "gap_is_direct": false, "least_direct_gap_eV": 2.66, "density_g_per_cm3": 3.18, "volume_Å3_per_atom": 27.34, "magnetic_order": "none", "formation_energy_with_spin_orbit_eV_per_atom": -1.571, "band_gap_with_spin_orbit_eV": 2.44, "least_direct_gap_with_spin_orbit_eV": 2.44, "dimensions_of_bonding": 3, "is_polar": false, "nearest_neighbours_Å": {"Te–S": 2.67, "Y–S": 2.74, "K–S": 3.17}, "neighbours": {"K": "6 S (4 at 3.17 and 2 at 3.21 Å) [KS₆ octahedron, angles 75 to 104°]", "Y": "6 S (4 at 2.74 and 2 at 2.75 Å) [YS₆ octahedron, angles 85 to 94°]", "Te": "6 S at 2.67 Å [TeS₆ octahedron]", "S1": "1 Te at 2.67 Å, 2 Y at 2.74 Å and 2 K at 3.17 Å", "S2": "1 Te at 2.67 Å, 2 Y at 2.74 and 2.75 Å and 2 K at 3.17 and 3.21 Å"}, "shortest_distances_of_other_pairs_Å": {"Y–Y": 3.93, "K–K": 3.94}, "lowest_mixture_of_other_formulas": [{"formula": "KYS2", "space_group": "R-3m", "share_of_atoms": 0.727, "formation_energy_eV_per_atom": -2.206, "structure_is_from": "the Materials Project"}, {"formula": "S", "share_of_atoms": 0.182}, {"formula": "Te", "share_of_atoms": 0.091}], "energy_above_that_mixture_meV_per_atom": 29}, "notes_on_the_results": {"notes": ["Through its 6 S, Y shares edges with 3 Y and 3 Te. Through its 6 S, Te shares edges with 6 Y. That count leaves out K.", "The formation energy is relative to bcc K, hcp Y (ferromagnetic in r²SCAN+rVV10, unlike the real metal; the moments lower that metal by about 40 meV per Y atom), trigonal Te and orthorhombic S₈.", "No moments survive from a start with parallel spins.", "The band gap is indirect, from a point near k = (0, 0.44, 0) to the zone-boundary point k = (0.5, 0.5, −0.5). The least direct gap lies at a point near k = (0.01, 0.47, −0.01). Here k is in the reciprocal axes of the conventional cell."], "on_the_method": {"known_error": "On compounds with a large volume per atom in our tests, it missed measured formation enthalpies by 0.06 eV per atom and volumes by 1.7% on average. Its competing phases and elements may have used any of our builds. Put on one zero, their energies agreed within 0.13 meV per atom in nine of ten, but about one magnetic run in fifty ended in another state."}}, "run_times": {"relaxation_and_ground_state": ["The learned potential PET-MAD, first guess at the structure, which DFT may not use (11 atoms): 12 s on 4 vCPUs (AMD EPYC).", "r²SCAN+rVV10 single point, 2 runs (11 atoms): 10 s (3×3×3 k-mesh) and 17 s (30 k-points, spin-polarised) on 4 vCPUs (Intel Xeon).", "r²SCAN+rVV10 single point (11 atoms, 160 k-points): 5 s on 16 vCPUs (AMD EPYC).", "r²SCAN+rVV10 relaxation (11 atoms, 30 k-points, 5 steps): 5 s on 16 vCPUs (Intel Xeon).", "r²SCAN+rVV10 single point with band energies (11 atoms, 32 k-points, bands at 78 k-points): 10 s on 16 vCPUs (Intel Xeon).", "r²SCAN+rVV10 single point with band energies, 3 runs (11 atoms, 32 k-points): from 8 s (bands at 5 k-points) to 18 s (bands at 28 k-points) on 4 vCPUs (Intel Xeon), summing to 39 s.", "r²SCAN+rVV10+SOC single point with band energies, 2 runs (11 atoms, 3×3×3 k-mesh): 11 s (with a search for the band edges over many further k-points) and 14 s (bands at 13 k-points) on 16 vCPUs (Intel Xeon).", "Together these used 17 vCPU-minutes."]}}